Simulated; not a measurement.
{"formula": "W2NiIr", "space_group": "Pmm2", "property": "relaxed structure and formation energy", "method": {"name": "r²SCAN", "program": "dft", "known_error": "On alloys and other crystals with few anions or none in our tests, it missed measured formation enthalpies by 0.05 eV per atom and volumes by 1.5% on average. Its competing phases and elements may have used any of our builds. Put on one zero, their energies agreed within 0.13 meV per atom in nine of ten, but about one magnetic run in fifty ended in another state."}, "notes": ["A learned potential took the relaxation's first steps, and DFT finished it. No distortion of lower symmetry was looked for, except any that an order of spins or orbitals brings, so the crystal may be unstable against one.", "The values with spin–orbit coupling rest on a further run, with no atom moved. All the others leave it out.", "The hull is built from a list of measured and predicted phases of these elements, in the same method. Most of those were relaxed by a learned potential and then loosely by DFT, which in a few left the potential's cell as it was.", "In our tests the cohesive energies of 22 transition metals missed by 0.4 eV per atom on average, and a compound carries its elements' errors in proportion.", "The states at the Fermi level are averaged over about 0.1 eV.", "A label such as W1 counts that element's sites, in the structure's order.", "The formation energy is relative to bcc W, ferromagnetic fcc Ni and fcc Ir.", "Our list of phases has no other structure of this formula, so none was compared."], "structure": {"cell": {"a": 2.726, "b": 4.348, "c": 4.755}, "sites": [["W", "1a", 0, 0, 0], ["W", "1b", 0, 0.5, 0.3462], ["Ni", "1c", 0.5, 0, 0.4918], ["Ir", "1d", 0.5, 0.5, 0.8279]], "relaxed_in": "r²SCAN", "before_relaxation": {"source": "a calculated one from the Alexandria database", "space_group": "Pmm2", "cell": {"a": 2.749, "b": 4.383, "c": 4.797}, "sites": [["W", "1a", 0, 0, 0], ["W", "1b", 0, 0.5, 0.3449], ["Ni", "1c", 0.5, 0, 0.4919], ["Ir", "1d", 0.5, 0.5, 0.827]]}}, "values": {"formation_energy_eV_per_atom": -0.102, "energy_above_hull_meV_per_atom": 80, "cohesive_energy_eV_per_atom": 7.03, "band_gap_eV": 0.0, "states_at_fermi_level_per_eV_per_atom": 0.61, "unenhanced_sommerfeld_coefficient_mJ_per_K2_per_mol_of_atoms": 1.45, "density_g_per_cm3": 18.23, "volume_Å3_per_atom": 14.09, "magnetic_order": "none", "formation_energy_with_spin_orbit_eV_per_atom": -0.095, "band_gap_with_spin_orbit_eV": 0.0, "states_at_fermi_level_with_spin_orbit_per_eV_per_atom": 0.62, "dimensions_of_bonding": 3, "is_polar": true, "nearest_neighbours_Å": {"W–Ni": 2.66, "W–Ir": 2.67}, "neighbours": {"W1": "4 Ir at 2.69 Å, 4 Ni (2 at 2.71 and 2 at 2.77 Å) and 4 W at 2.73 Å [anticuboctahedron]", "W2": "4 Ni at 2.66 Å, 4 Ir (2 at 2.67 and 2 at 2.82 Å) and 4 W at 2.73 Å [anticuboctahedron]", "Ni": "8 W (4 at 2.66, 2 at 2.71 and 2 at 2.77 Å), 2 Ir at 2.70 Å and 2 Ni at 2.73 Å [anticuboctahedron]", "Ir": "8 W (2 at 2.67, 4 at 2.69 and 2 at 2.82 Å), 2 Ni at 2.70 Å and 2 Ir at 2.73 Å [anticuboctahedron]"}, "lowest_mixture_of_other_formulas": [{"formula": "WNi2Ir", "space_group": "Pmn2_1", "share_of_atoms": 0.5, "formation_energy_eV_per_atom": -0.214, "structure_is_from": "our own calculations"}, {"formula": "WIr", "space_group": "Pmma", "share_of_atoms": 0.25, "formation_energy_eV_per_atom": -0.301, "structure_is_from": "the Materials Project"}, {"formula": "W", "share_of_atoms": 0.25}], "energy_above_that_mixture_meV_per_atom": 80}, "notes_on_the_results": {"notes": ["No lower state came from starting with parallel or opposed spins. The first, coarse run had moments, which died in the relaxation."]}, "run_times": {"relaxation_and_ground_state": ["The learned potential PET-OMat, first guess at the structure, which DFT may not use (4 atoms): 10 s on 4 vCPUs (AMD EPYC).", "r²SCAN single point, 12 runs: from 8 s (4 atoms, 600 k-points, light settings) to 31 s (8 atoms, 270 k-points, spin-polarised, light settings) on 4 vCPUs (AMD EPYC), summing to 3.3 min.", "r²SCAN relaxation, 3 runs (4 atoms): from 15 s (686 k-points, spin-polarised, 6 steps) to 20 s (3,740 k-points, 5 steps) on 16 vCPUs (AMD EPYC), summing to 51 s.", "r²SCAN single point with band energies (4 atoms, 770 k-points, bands at 584 k-points): 24 s on 4 vCPUs (AMD EPYC).", "r²SCAN single point with density of states (4 atoms, 2,592 k-points): 33 s on 4 vCPUs (AMD EPYC).", "r²SCAN+SOC single point with density of states (4 atoms, 2,592 k-points): 34 s on 16 vCPUs (AMD EPYC).", "Together these used 40 vCPU-minutes."]}}